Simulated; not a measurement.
{"formula": "VIrB3", "space_group": "Cmcm", "property": "optical response and colour of a metal", "method": {"name": "r²SCAN", "program": "dft", "known_error": "In our tests on 21 metals, its reflectance near 633 nm missed the measured one by 4 percentage points in the median, but by 19 to 28 in copper, TiN and AuAl₂, and in an earlier test by 38 in VN."}, "notes": ["The spectrum is that of independent particles, without local fields or spin–orbit coupling. The free electrons' damping isn't calculated, but taken as 0.1 eV. The transitions between bands are smeared by 0.1 eV, and their lifetimes, which would smooth peaks and dips, are left out.", "A reflectance is a flat surface's at normal incidence, and the colour is that of its mirror reflection in daylight. They and ε are means over polarisations. The film is free-standing and has that mean ε, and the sunlight is AM1.5G. The sphere is far smaller than the wavelength, and a value for a range is a mean over photon energy. The dip is the lowest clear local minimum from 390 to 750 nm, and its place is only rough.", "The lowest plasmon is taken as the first energy at which ε₁ rises through zero with an ε₂ under 2, or under 5 if that zero is sharp. The strongest peak of energy loss can lie far higher. Over 8 eV ε₁ often grazes zero, so the plasmon can be many eV wide, and another zero could have counted. Its energy hasn't been tested against measurement."], "structure": {"cell": {"a": 3.179, "b": 17.961, "c": 3.088}, "sites": [["V", "4c", 0, 0.071, 0.25], ["Ir", "4c", 0, 0.7998, 0.25], ["B", "4c", 0, 0.3807, 0.25], ["B", "4c", 0, 0.4766, 0.25], ["B", "4c", 0, 0.6742, 0.25]], "relaxed_in": "r²SCAN", "starting_structure": "a guess, made by putting other elements into another crystal's structure, and relaxing or resizing it with learned potentials"}, "values": {"unscreened_plasma_energy_of_free_electrons_eV": 3.7, "least_unscreened_plasma_energy_over_polarisations_eV": 2.55, "polarisation_of_plasmon_and_onset": "along a", "lowest_plasmon_eV": 23.25, "interband_onset_eV": null, "reflectance_percent": {"450 nm": 52, "550 nm": 51, "633 nm": 53, "650 nm": 53}, "permittivity_at_633_nm": {"ε1": 4.6, "ε2": 24}, "dip_in_reflectance": {"wavelength_nm": 500, "reflectance_percent": 49}, "interband_ε2": {"0.5 eV": 36, "0.75 eV": 43, "1 eV": 40, "1.25 eV": 36, "1.5 eV": 29, "2 eV": 23, "3 eV": 22, "5 eV": 8.8}, "colour_CIELAB": {"L*": 77, "a*": 3, "b*": 0, "C*": 3}, "sunlight_absorbed_by_an_opaque_piece_percent": 44, "daylight_through_a_10_nm_film_percent": 22, "width_of_hyperbolic_range_eV": 0.0, "absorption_of_a_small_sphere_in_water_um2_per_um3": {"400 to 700 nm": 11, "700 to 1350 nm": 4.3}, "mean_interband_ε2_from_800_to_2500_nm": 38}, "ground_state": {"method": "r²SCAN", "program": "dft", "energy_above_hull_meV_per_atom": 102, "magnetic_order": "none"}, "notes_on_the_results": {"notes": ["The free electrons' plasma energy is 3.70 eV (4.2 along a, 2.6 along b and 4.1 along c). The plasmon is given for light polarised along a, where the crystal conducts best. That polarisation's ε₁ first rises through zero at 0.59 eV, but with an ε₂ of 52 that is too damped to count as a plasmon. The lowest zero that is sharp, or has little loss, is the plasmon at 23.25 eV.", "Up to 8 eV, the mean ε₂ of the transitions between bands has a local peak of 44 at 0.8 eV. For light polarised along a, the ε₂ of the transitions between bands is already over 1 at 0.3 eV, the lowest energy that is looked at, so no onset is given. A clear window, in which it stays under 1 just above the plasmon, is looked for only where the plasmon lies under 5 eV.", "At 633 nm, depending on the polarisation, it reflects 56% along a, 56% along b and 47% along c, a contrast of 10 points by the unrounded values.", "The absorption of a small sphere of it in water has no strong, clear peak between 0.5 and 5 eV, but rises to 49 μm² per μm³ by 5 eV. The sphere's plasmon needs ε₁ near −3.5 and a small ε₂.", "From 2.96 eV to 6.33 eV, ε₁ is negative for one polarisation and positive for another, and that is the widest of several such stretches. But to count as hyperbolic it has to be larger in size than ε₂ in both, and no such range is 0.05 eV wide. Within that stretch it comes nearest at 5.36 eV, where ε is −3.2 + 8.7i along a, 3.9 + 8.6i along b and 1.0 + 7.3i along c."]}, "run_times": {"this_property": ["r²SCAN single point with independent-particle optics (10 atoms, 720 k-points, 360-point k-mesh for the optics, 92 bands, k·p interpolation between the k-points): 49 s on 4 vCPUs (AMD EPYC)."]}}